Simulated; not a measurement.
{"formula": "CoBr2", "space_group": "P-3m1", "property": "phonon spectrum", "method": {"name": "harmonic phonons by finite displacements in r²SCAN+U+rVV10", "program": "The DFT code for the forces and phonopy 4.13 for the interpolation, with our own scripts for the force constants and sums", "known_error": "In our tests of r²SCAN on magnetic insulators, mostly with a U, the highest optical frequency at Γ, without any longitudinal shift, was typically 1% from the measured one and at worst 35% (17 crystals), and the entropy, which lacks the spins' part, up to 22% too low (4)."}, "notes": ["The force constants are from frozen waves at 8 distinct wavevectors, on a superlattice that is at least 12 Å across.", "The LO–TO splitting is from Born charges and ε∞ found by perturbation theory with PBEsol+U, on the crystal as relaxed in PBEsol+U, with a U of 3.32 eV on Co, so the longitudinal modes and the highest frequency are less sure than the rest.", "The optical frequencies at Γ are without the shift of the longitudinal modes.", "The sums over the modes are given whether or not the crystal survives to each temperature, and leave out anharmonicity, thermal expansion and the spins' part.", "An instability between the calculated wavevectors could be missed, as could a weak one to a uniform strain.", "The Debye temperature is that of a Debye spectrum with the same mean frequency, and can lie far from the usual one, which rests on the sound waves.", "The dispersion's lines are in the reciprocal axes of the conventional cell, and run from Γ up to the wave that doubles the primitive cell. A point with * is interpolated, which is least sure for the lowest branches, and can make a real mode imaginary. At ζ = 0 the longitudinal modes have their shift for that direction.", "The remaining notes are on the crystal's structure and ground state.", "In our tests on five chlorides and bromides, the gap in r²SCAN with a U was up to 1.5 eV too narrow.", "r²SCAN+U+rVV10 can choose the wrong magnetic order, or give one to a crystal that really has none."], "caution": "Some of these results are doubtful; see the notes after them.", "structure": {"cell": {"a": 3.745, "c": 6.101}, "sites": [["Co", "1a", 0, 0, 0], ["Br", "2d", "1/3", "2/3", 0.2356]], "relaxed_in": "r²SCAN+U+rVV10 (U = 2.3 eV on Co)", "starting_structure": "a calculated one from the Materials Project"}, "values": {"has_imaginary_modes": false, "highest_frequency_cm-1": 222, "optical_frequencies_at_gamma_cm-1": [100, 100, 162, 173, 173, 203], "highest_longitudinal_frequency_at_gamma_cm-1": 216, "frequencies_at_zone_boundary_cm-1": {"A": [21, 21, 43, 96, 96, 155, 174, 174, 222], "L": [73, 90, 99, 114, 118, 164, 166, 171, 215], "M": [78, 93, 94, 114, 119, 162, 165, 172, 218]}, "dispersion_cm-1": {"(ζ, 0, 0)": {"ζ = 0": [0, 0, 0, 100, 100, 162, 173, 203, 216], "ζ = 1/8*": [17, 28, 49, 103, 112, 160, 172, 193, 218], "ζ = 1/4": [41, 54, 89, 107, 132, 155, 169, 171, 222], "ζ = 3/8*": [65, 76, 104, 111, 130, 157, 161, 171, 220], "ζ = 1/2": [78, 93, 94, 114, 119, 162, 165, 172, 218]}, "(ζ, ζ, 0)": {"ζ = 0": [0, 0, 0, 100, 100, 162, 173, 203, 216], "ζ = 1/6*": [46, 69, 95, 117, 126, 154, 161, 180, 216], "ζ = 1/4": [68, 104, 108, 113, 129, 155, 156, 182, 204], "ζ = 1/3*": [77, 106, 106, 131, 131, 148, 157, 189, 189], "ζ = 1/2": [78, 93, 94, 114, 119, 162, 165, 172, 218]}, "(0, 0, ζ)": {"ζ = 0": [0, 0, 0, 100, 100, 162, 173, 173, 215], "ζ = 1/8*": [8, 8, 16, 100, 100, 161, 173, 173, 216], "ζ = 1/4*": [14, 14, 30, 98, 98, 158, 173, 173, 218], "ζ = 3/8*": [19, 19, 39, 97, 97, 156, 174, 174, 221], "ζ = 1/2": [21, 21, 43, 96, 96, 155, 174, 174, 222]}}, "density_of_states": {"bin_width_cm-1": 20, "percent_of_modes": [0, 3, 6, 9, 7, 20, 10, 14, 14, 6, 10, 0]}, "mean_frequency_cm-1": 130, "mean_frequency_by_element_cm-1": {"Co": 150, "Br": 121}, "debye_temperature_of_the_mean_frequency_K": 250, "widest_gap_cm-1": 7, "branch_groups": [{"branches": 5, "range_cm-1": [0, 141], "kinetic_energy_percent": {"Br": 78, "Co": 22}}, {"branches": 4, "range_cm-1": [148, 222], "kinetic_energy_percent": {"Br": 52, "Co": 48}}], "zero_point_energy_meV_per_atom": 24.3, "vibrational_free_energy_meV_per_atom": {"50 K": 23, "100 K": 18, "200 K": -6, "298 K": -41, "600 K": -194, "1000 K": -456}, "vibrational_entropy_J_per_K_mol_atoms": {"50 K": 5.3, "100 K": 15.2, "200 K": 29.8, "298 K": 39.3, "600 K": 56.3, "1000 K": 69.0}, "isochoric_heat_capacity_J_per_K_mol_atoms": {"50 K": 9.8, "100 K": 18.5, "200 K": 23.0, "298 K": 24.0, "600 K": 24.7, "1000 K": 24.9}, "isochoric_specific_heat_at_298_K_J_per_g_K": 0.33, "mean_on_site_force_constant_N_per_m": {"Co": 89, "Br": 77}, "rms_displacement_along_one_axis_at_298_K_Å": {"Co": 0.123, "Br": 0.118}, "rms_displacement_along_one_axis_at_0_K_Å": {"Co": 0.05, "Br": 0.046}, "rms_displacement_by_axis_at_298_K_Å": {"Co": {"c": 0.151, "perpendicular to c": 0.106}, "Br": {"c": 0.129, "perpendicular to c": 0.112}}}, "measured": ["Measured: heat capacity 79.5 J/(mol K) (298 K).", "Measured: heat capacity 79.5 J/(mol K), or 26.5 J/(K·mol of atoms) (298 K).", "Measured: standard entropy 134 J/(mol K) (298 K).", "Measured: standard entropy 134 J/(mol K), or 44.67 J/(K·mol of atoms) (298 K).", "Measured: standard entropy 135.6 J/(mol K) (298 K)."], "ground_state": {"method": "r²SCAN+U+rVV10", "program": "dft", "energy_above_hull_meV_per_atom": 0, "magnetic_order": "antiferromagnetic"}, "notes_on_the_results": {"notes": ["The zone's boundary is listed only where a wave doubles the cell. The softest mode there has 72% of its kinetic energy on Br and 28% on Co, and moves the atoms mostly perpendicular to c.", "The displacements are rough, since they rest on long waves that slide layers, chains or molecules past one another.", "The forces are those of its calculated antiferromagnetic order at 0 K."]}, "run_times": {"this_property": ["r²SCAN+U+rVV10 single point (6 atoms, 144 k-points, spin-polarised): 11 s on 4 vCPUs (AMD EPYC).", "r²SCAN+U+rVV10 single point, 26 runs (spin-polarised): from 10 s (6 atoms, 144 k-points) to 40 s (24 atoms, 36 k-points) on 16 vCPUs (AMD EPYC), summing to 9.9 min.", "PBEsol+U single point, 4 runs (6 atoms, spin-polarised): from 4 s to 5 s (both of those: 36 k-points, light settings) on 4 vCPUs (AMD EPYC), summing to 19 s.", "PBEsol+U search for the lowest filling of the orbitals, 2 runs (6 atoms, 36 k-points, spin-polarised, light settings): 3 to 9 s each on 4 vCPUs (AMD EPYC).", "PBEsol+U relaxation, 2 runs (6 atoms, spin-polarised): 14 s (72 k-points, 8 steps) and 19 s (300 k-points, 4 steps) on 4 vCPUs (AMD EPYC).", "PBEsol+U single point with band energies, 2 runs (6 atoms, 300 k-points, spin-polarised): 8 s (bands at 17 k-points) and 14 s (bands at 62 k-points) on 4 vCPUs (AMD EPYC).", "PBEsol+U DFPT permittivity and Born charges with their ground state (6 atoms, 144 k-points, further k-points of its own for the field's response, spin-polarised): 16 s on 16 vCPUs (AMD EPYC).", "phonopy, phonon spectrum and thermal properties from given force constants (3 atoms): 2 s on 4 vCPUs (AMD EPYC).", "phonopy, phonon density of states from given force constants (3 atoms): 2 s on 4 vCPUs (AMD EPYC).", "phonopy, phonon dispersion from given force constants (3 atoms): 2 s on 4 vCPUs (AMD EPYC).", "Together these used 2.8 vCPU-hours."]}}